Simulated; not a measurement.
{"formula": "Y3Mg3PdGe2", "space_group": "P-62m", "property": "optical response and colour of a metal", "method": {"name": "r²SCAN", "program": "dft", "known_error": "In our tests on 21 metals, its reflectance near 633 nm missed the measured one by 4 percentage points in the median, but by 19 to 28 in copper, TiN and AuAl₂, and in an earlier test by 38 in VN."}, "notes": ["The spectrum is that of independent particles, without local fields or spin–orbit coupling. The free electrons' damping isn't calculated, but taken as 0.1 eV. The transitions between bands are smeared by 0.1 eV, and their lifetimes, which would smooth peaks and dips, are left out.", "A reflectance is a flat surface's at normal incidence, and the colour is that of its mirror reflection in daylight. They and ε are means over polarisations. The film is free-standing and has that mean ε, and the sunlight is AM1.5G. The sphere is far smaller than the wavelength, and a value for a range is a mean over photon energy. The dip is the lowest clear local minimum from 390 to 750 nm, and its place is only rough.", "The lowest plasmon is taken as the first energy at which ε₁ rises through zero with an ε₂ under 2, or under 5 if that zero is sharp. The strongest peak of energy loss can lie far higher. Over 8 eV ε₁ often grazes zero, so the plasmon can be many eV wide, and another zero could have counted. Its energy hasn't been tested against measurement."], "values": {"unscreened_plasma_energy_of_free_electrons_eV": 2.4, "least_unscreened_plasma_energy_over_polarisations_eV": 1.68, "polarisation_of_plasmon_and_onset": "along c", "lowest_plasmon_eV": 14.08, "interband_onset_eV": null, "reflectance_percent": {"450 nm": 52, "550 nm": 48, "633 nm": 49, "650 nm": 49}, "permittivity_at_633_nm": {"ε1": 6.1, "ε2": 19}, "dip_in_reflectance": {"wavelength_nm": 520, "reflectance_percent": 47}, "interband_ε2": {"0.5 eV": 21, "0.75 eV": 26, "1 eV": 30, "1.25 eV": 19, "1.5 eV": 19, "2 eV": 19, "3 eV": 14, "5 eV": 6.9}, "colour_CIELAB": {"L*": 75, "a*": 2, "b*": -4, "C*": 4}, "sunlight_absorbed_by_an_opaque_piece_percent": 49, "daylight_through_a_10_nm_film_percent": 24, "width_of_hyperbolic_range_eV": 0.0, "absorption_of_a_small_sphere_in_water_um2_per_um3": {"400 to 700 nm": 14, "700 to 1350 nm": 5.5}, "mean_interband_ε2_from_800_to_2500_nm": 23}, "structure": {"cell": {"a": 7.285, "c": 4.258}, "sites": [["Y", "3f", 0.4168, 0, 0], ["Mg", "3g", 0.7596, 0, 0.5], ["Pd", "1a", 0, 0, 0], ["Ge", "2d", "1/3", "2/3", 0.5]], "relaxed_in": "r²SCAN", "starting_structure": "a guess, made by putting other elements into another crystal's structure, and relaxing or resizing it with learned potentials"}, "ground_state": {"method": "r²SCAN", "program": "dft", "energy_above_hull_meV_per_atom": 0, "magnetic_order": "none"}, "notes_on_the_results": {"notes": ["The free electrons' plasma energy is 2.40 eV (1.7 across c and 3.4 along c). The plasmon is given for light polarised along c, where the crystal conducts best. That polarisation's ε₁ first rises through zero at 0.74 eV, but with an ε₂ of 19 that is too damped to count as a plasmon. The lowest zero that is sharp, or has little loss, is the plasmon at 14.08 eV.", "Up to 8 eV, the mean ε₂ of the transitions between bands has local peaks of 33 at 0.9 eV and 11 at 4.5 eV. For light polarised along c, the ε₂ of the transitions between bands is already over 1 at 0.3 eV, the lowest energy that is looked at, so no onset is given. A clear window, in which it stays under 1 just above the plasmon, is looked for only where the plasmon lies under 5 eV.", "At 633 nm, depending on the polarisation, it reflects 52% across c and 43% along c, a contrast of 9 points.", "The absorption of a small sphere of it in water has no strong, clear peak between 0.5 and 5 eV, but rises to 76 μm² per μm³ by 5 eV. The sphere's plasmon needs ε₁ near −3.5 and a small ε₂.", "From 2.46 eV to 3.09 eV, ε₁ is negative for one polarisation and positive for another, and that is the widest of several such stretches. But to count as hyperbolic it has to be larger in size than ε₂ in both, and no such range is 0.05 eV wide. Within that stretch it comes nearest at 2.84 eV, where ε is −5.8 + 13i across c and 11 + 13i along c."]}, "run_times": {"this_property": ["r²SCAN single point with independent-particle optics (9 atoms, 360 k-points, 76 empty bands): 15 min on 4 vCPUs (AMD EPYC)."]}}